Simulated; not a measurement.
{"subject": "Diffusion of one Mg adatom on Ir(100)", "series": ["Adatoms on Ir(100), in which the adatom changes", "Mg adatoms on metals' fcc (100) faces, in which the substrate's metal changes"], "substrate": "The cell has Ir₈₀ and one adatom, in 10.84 × 10.84 Å at 90°, and is 23.2 Å high. It was cut from the fcc crystal (a = 3.834 Å in r²SCAN+rVV10), with close-packed rows along x, and its lowest 32 atoms are held. The clean slab was relaxed in each semilocal method, also from one random shake, which found nothing lower by over 0.02 eV. No other reconstruction was tried, whatever the real face does.", "method": {"r²SCAN+rVV10": "Plane-wave PAW in the DFT code, with a cutoff of 570 eV (the middle of a smooth one), 3 × 3 k-points centred on Γ, Gaussian smearing of 0.15 eV extrapolated to zero, and a dipole correction. Sites and saddles were run without spin, unless a test of each found a lower magnetic state. Each site and saddle is converged to 0.03 eV/Å on DFT's own forces, and each saddle's DFT curvature along its path is negative or nearly zero, unless a doubt says otherwise. Forces had an SCF tolerance of 1e-6 eV an atom, which is looser than the default. Each energy had the default, and the program's search for lower electronic states.", "PBEsol": "Converged in the same way at its own lattice constant (-0.1%), with a cutoff of 420 eV. Its points began at r²SCAN+rVV10's, and it had no search of its own for other sites or paths.", "RPBE": "Converged in the same way at its own lattice constant (+1.4%), with a cutoff of 420 eV. Its points began at r²SCAN+rVV10's, and it had no search of its own for other sites or paths.", "search": "The learned potential PET-MAD-S v1.6.0 and then PET-OMAD-S v1.0.0, corrected to this case's 19 r²SCAN+rVV10 points, proposed the structures. From 5 unlike places it found 1 site and traced 1 path between sites, and 2 exchanges with one surface atom, of which DFT followed the lowest if it came within about 0.6 eV of the hops. Every energy here is DFT's, but which sites a saddle joins, and the stability of each point in other directions, rest on that corrected potential. An exchange that DFT didn't follow can still end far below the adatom's lowest site.", "left_out": "The energies have no zero-point or thermal part, and no spin–orbit coupling. The cell is neutral, and the surface has no defects but those named."}, "known_errors": ["Against 87 measured barriers on flat faces, mostly of metals, r²SCAN+rVV10's median error is 26% (0.08 eV), more often too high than too low, which misses our mark of 20%. Between cases that share an adatom or a substrate and differ by over 0.1 eV, it has the right order in 169 of 186 pairs, with a mean error of 47% of the mean difference. The measurements have errors too, and those of different laboratories sometimes differ severalfold. On the 67 that all three have, the median errors are 25% in r²SCAN+rVV10, 26% in PBEsol and 19% in RPBE.", "Against 26 measured adsorption energies of metal atoms, nearly all on metals, r²SCAN+rVV10's median error is 26% (0.53 eV; always guessing the measured median gives 15%), and it binds too strongly in 21. That misses our mark of 10%.", "A harder search from other starts, begun on another potential, was made for 24 random cases of this sort. It changed none of 31 barriers by over 0.03 eV, and 2 more had a value in only one of the searches. Rearranged structures are only met by chance, and it met one over 0.1 eV below the usual search's lowest in 1 of those cases. In one its lowest site was 1.6 eV (20%) higher.", "In 15 random cases on flat metals, two more layers with a finer k-mesh and more vacuum changed barriers by a mean of 0.01 eV (2% of their mean size) and at most 0.03 eV, and adsorption energies by a mean of 0.04 eV (1% or less of their mean size) and at most 0.14 eV. In 1 case the larger cell gave no barrier. In one more the two cells' lowest sites were unlike structures, 2.8 eV apart.", "In 11 random cases on flat metals, a wider cell changed barriers by a mean of 0.01 eV (3% of their mean size) and at most 0.07 eV, and adsorption energies by a mean of 0.04 eV (1% of their mean size) and at most 0.11 eV. In one more the two cells' lowest sites were unlike structures, 1.1 eV apart."], "meanings": "An adsorption energy is from the clean slab and the free atom, and is negative where the atom binds. A barrier for hopping is the highest saddle on the lowest route that was found from the adatom's lowest site to a copy of it, less that site's energy. A structure counts as rearranged, and not as a site, if an atom of the slab has left its place, or if the adatom lies over 2 Å below where it would touch the slab from above (by covalent radii).", "energies_eV": {"barrier for hopping, in the easiest direction": {"r²SCAN+rVV10": 0.661, "PBEsol": 0.63, "RPBE": 0.598}, "adsorption energy": {"r²SCAN+rVV10": -3.911, "PBEsol": -3.652, "RPBE": -2.985}}, "agreement_between_methods": ["The barrier for hopping spans 0.063 eV among these 3 methods, or 10% of their mean size.", "The adsorption energy spans 0.926 eV among these 3 methods, or 26% of their mean size.", "They agree on the sign of each energy that more than one of them gives."], "rates_per_second": {"about": "At 25, 100, 250 and 400 °C, for crossing one copy of that saddle from the site that its barrier counts from, by transition-state theory with no tunnelling or recrossing. Every method takes r²SCAN+rVV10's prefactors, which treat the adatom alone, on a held slab, as a quantum harmonic oscillator. The prefactors haven't been checked against measurements, and an error of 0.1 eV in a barrier changes a rate 49-fold at 25 °C and 5.6-fold at 400 °C.", "hopping, in the easiest direction": {"prefactor": "5.3e12, 5.2e12, 5.2e12, 5.2e12 (from vibrations of 5.4, 5.4 and 8.8 THz at the site, and 5.2 and 9.5 THz across the saddle)", "r²SCAN+rVV10": "3.5e1, 6.2e3, 2.2e6, 5.8e7", "PBEsol": "1.2e2, 1.6e4, 4.4e6, 1.0e8", "RPBE": "4.1e2, 4.4e4, 9.0e6, 1.7e8", "fastest_over_slowest": "12, 7.1, 4, 3"}}, "routes_in_r²SCAN+rVV10": {"barrier for hopping, in the easiest direction": "Routes of this height span the whole plane. On the corrected potential one of them has 1 move, of 2.7 Å, and advances by (0.0, 2.7) Å."}, "sites_and_saddles_in_r²SCAN+rVV10": {"lowest site": {"place": "a fourfold hollow", "nearest_neighbours_A": "4 Ir at 2.68", "height_over_the_clean_slab's_outermost_atom_A": 1.87, "most_displaced_atom_of_the_slab": "Ir, by 0.02 Å", "adatom's_Bader_charge_e": 1.48, "adatom's_Hirshfeld_moment_muB": 0.0, "change_in_the_work_function_eV": -0.9, "atoms_around_the_adatom_A": "Mg 0.00 0.00 0.00; Ir 1.37 -1.37 -1.85; Ir 1.37 1.37 -1.85; Ir -1.37 -1.37 -1.85; Ir -1.37 1.37 -1.85; Ir 0.00 0.00 -3.66"}, "saddle of the hop": {"energy_over_the_lowest_site_eV": 0.661, "place": "a bridge", "nearest_neighbours_A": "2 Ir at 2.54", "height_over_the_clean_slab's_outermost_atom_A": 2.12, "most_displaced_atom_of_the_slab": "Ir, by 0.03 Å", "adatom's_Bader_charge_e": 1.37, "adatom's_Hirshfeld_moment_muB": 0.0, "change_in_the_work_function_eV": -1.14, "adatom's_rough_share_of_the_motion_along_the_path": 0.98, "atoms_around_the_adatom_A": "Mg 0.00 0.00 0.00; Ir -1.38 0.00 -2.13; Ir 1.39 0.00 -2.13; Ir -1.36 2.71 -2.10; Ir -1.36 -2.71 -2.10; Ir 1.36 2.71 -2.10; Ir 1.36 -2.71 -2.10; Ir 0.00 -1.36 -3.92; Ir 0.00 1.36 -3.92"}}, "clean_surface": {"work_function_eV": {"r²SCAN+rVV10": 5.73, "PBEsol": 5.68, "RPBE": 5.4}, "top_layer's_d_band_centre_from_the_Fermi_level_eV": {"r²SCAN+rVV10": {"Ir": -2.19}}}, "free_atom": {"moment_muB": {"r²SCAN+rVV10": 0.0, "PBEsol": 0.0, "RPBE": 0.0}}, "run_times": ["r²SCAN+rVV10 relaxation of a bulk metal in the DFT code (1 atoms): 12 s on 8 vCPUs (AMD EPYC).", "r²SCAN+rVV10 relaxation of a clean slab (80 atoms): 676 s on 16 vCPUs (AMD EPYC).", "search for sites and paths on the learned potential PET-MAD-S v1.6.0 (81 atoms): 152 s on 8 vCPUs (AMD EPYC).", "r²SCAN+rVV10 single points that steer the search in the DFT code (81 atoms): 19 s on one H100.", "search for sites and paths on the learned potential PET-OMAD-S v1.0.0, corrected to the DFT points so far, 2 runs (81 atoms): 126 to 192 s each on 8 vCPUs (AMD EPYC, Intel Xeon).", "r²SCAN+rVV10 points that settle a minimum, and its search for lower states, in the DFT code (81 atoms): 107 s on one H100.", "r²SCAN+rVV10 points that settle a saddle, and its search for lower states, in the DFT code (81 atoms): 63 s on one H100.", "r²SCAN+rVV10 single point of a clean slab, with the search for lower states, in the DFT code (80 atoms): 773 s on 16 vCPUs (AMD EPYC).", "r²SCAN+rVV10 states of a free atom in the DFT code (1 atoms): 65 s on 8 vCPUs (AMD EPYC).", "r²SCAN+rVV10 single points for the adatom's vibrations in the DFT code, 2 runs (81 atoms): 27 to 51 s each on one H100.", "PBEsol relaxation of a bulk metal in the DFT code (1 atoms): 8 s on 8 vCPUs (AMD EPYC).", "PBEsol relaxation of a clean slab, 2 runs (80 atoms): 42 to 250 s each on 16 vCPUs (AMD EPYC).", "PBEsol single point of a clean slab, with the search for lower states, in the DFT code (80 atoms): 277 s on 16 vCPUs (AMD EPYC).", "PBEsol states of a free atom in the DFT code (1 atoms): 6 s on 8 vCPUs (AMD EPYC).", "PBEsol points that settle a minimum, and its search for lower states, in the DFT code (81 atoms): 28 s on one H100.", "PBEsol points that settle a saddle, and its search for lower states, in the DFT code (81 atoms): 30 s on one H100.", "RPBE relaxation of a bulk metal in the DFT code (1 atoms): 9 s on 8 vCPUs (AMD EPYC).", "RPBE relaxation of a clean slab, 2 runs (80 atoms): 30 to 284 s each on 16 vCPUs (AMD EPYC).", "RPBE single point of a clean slab, with the search for lower states, in the DFT code (80 atoms): 300 s on 16 vCPUs (AMD EPYC).", "RPBE states of a free atom in the DFT code (1 atoms): 7 s on 8 vCPUs (AMD EPYC).", "RPBE points that settle a minimum, and its search for lower states, in the DFT code (81 atoms): 28 s on one H100.", "RPBE points that settle a saddle, and its search for lower states, in the DFT code (81 atoms): 44 s on one H100."]}